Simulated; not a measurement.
{"formula": "C11H8Cl2CuN2O", "space_group": "P-1", "property": "orbital make-up of the electronic states", "method": {"name": "r²SCAN+rVV10, with Löwdin's projections of the states", "program": "our DFT code", "known_error": "In our tests on 61 crystals, our DFT code and VASP agreed within 0.05 eV on a centre and 1 point on a share nine times in ten, but another choice of orbitals often changes a share by 10 to 60% of itself, and typically moves a centre by 0.1 eV, or by 0.3 for an early metal's d and 0.7 for a metal's p."}, "notes": ["Our DFT code projects the states on free atoms' orbitals, made orthogonal by Löwdin's method, and our own script averages over energy, so counts and shares are approximate.", "A shell's centre is the mean energy of the middle 80% of its filled states, over all its element's atoms, and its marks are the means around their 10% and 90% points. Its count includes its share of the bonds, so a formally empty shell has one too.", "Energies are from the valence-band top, and states are counted down to −12 eV. A shell may have gaps between its marks, so its centre is a mean and needn't be a level. Weight in a distant band can pull a mark far out, and the centre too.", "The shares of the highest filled and the lowest empty state are means over any states that are degenerate with them. Those within 0.3 eV can differ, since a flatter band nearby can outweigh that state.", "The rest of the states lies in shells that aren't named, such as most elements' outer s, or in no orbital, as between the atoms. Most metals' empty p shells aren't projected on, so their neighbours' counts and shares take in part of that weight.", "The remaining notes are on the crystal's structure and ground state.", "r²SCAN binds monovalent Cu in halides too weakly against divalent Cu and the metal, by 0.3 to 0.5 eV for each Cu atom in our tests against measurement. So it makes the real CuCl, CuBr and CuI unstable, and halides with less Cu too stable.", "Without a U, the gap in r²SCAN+rVV10 of a compound with moments on an open d shell can be several times too narrow.", "r²SCAN+rVV10 can choose the wrong magnetic order, or give one to a crystal that really has none."], "caution": "Some of these results are doubtful; see the notes after them.", "values": {"filled_shells": {"N 2p": {"electrons_per_atom": 3.6, "centre_eV": -5.48, "lower_mark_eV": -10.4, "upper_mark_eV": -2.1}, "H 1s": {"electrons_per_atom": 0.7, "centre_eV": -6.42, "lower_mark_eV": -10.5, "upper_mark_eV": -3.9}, "Cu 3d": {"electrons_per_atom": 9.3, "centre_eV": -2.14, "lower_mark_eV": -3.9, "upper_mark_eV": -0.6}, "C 2p": {"electrons_per_atom": 2.7, "centre_eV": -5.6, "lower_mark_eV": -10.3, "upper_mark_eV": -2.0}, "O 2p": {"electrons_per_atom": 4.5, "centre_eV": -4.11, "lower_mark_eV": -7.2, "upper_mark_eV": -1.4}, "Cl 3p": {"electrons_per_atom": 5.6, "centre_eV": -1.8, "lower_mark_eV": -3.5, "upper_mark_eV": -0.5}}, "shares_within_0.3_eV_of_the_valence_band_top_percent": {"Cl 3p": 41, "Cu 3d": 35, "N 2p": 11, "C 2p": 4, "O 2p": 1, "H 1s": 1, "the rest": 6}, "shares_within_0.3_eV_of_the_conduction_band_bottom_percent": {"Cu 3d": 42, "Cl 3p": 17, "C 2p": 17, "N 2p": 13, "O 2p": 5, "H 1s": 1, "the rest": 7}, "shares_of_the_highest_filled_state_percent": {"Cl 3p": 39, "Cu 3d": 26, "N 2p": 18, "C 2p": 7, "O 2p": 2, "H 1s": 1, "the rest": 8}, "shares_of_the_lowest_empty_state_percent": {"Cu 3d": 49, "Cl 3p": 18, "N 2p": 13, "C 2p": 10, "O 2p": 3, "H 1s": 1, "the rest": 8}, "other_spins_edge_below_the_valence_band_top_eV": 0.09, "other_spins_edge_above_the_conduction_band_bottom_eV": 0.19, "top_and_bottom_have_opposite_spins": true}, "structure": {"cell": {"a": 7.202, "b": 8.453, "c": 9.869, "alpha": 86.02, "beta": 70.46, "gamma": 75.18}, "sites": [["N", "2i", 0.0375, 0.2493, 0.148], ["N", "2i", 0.2283, 0.9642, 0.259], ["H", "2i", 0.0193, 0.4602, 0.6165], ["H", "2i", 0.132, 0.7449, 0.9835], ["H", "2i", 0.2237, 0.731, 0.2156], ["H", "2i", 0.2829, 0.6131, 0.4381], ["H", "2i", 0.289, 0.0939, 0.5514], ["H", "2i", 0.3054, 0.3249, 0.7073], ["H", "2i", 0.3215, 0.8001, 0.6122], ["H", "2i", 0.3676, 0.4754, 0.8921], ["Cu", "2i", 0.2274, 0.0343, 0.0604], ["C", "2i", 0.0496, 0.5179, 0.6986], ["C", "2i", 0.0687, 0.3272, 0.2497], ["C", "2i", 0.1145, 0.6781, 0.9012], ["C", "2i", 0.2102, 0.4444, 0.7477], ["C", "2i", 0.2167, 0.2444, 0.3245], ["C", "2i", 0.2444, 0.5269, 0.85], ["C", "2i", 0.2466, 0.0643, 0.3509], ["C", "2i", 0.2395, 0.8069, 0.2929], ["C", "2i", 0.2786, 0.0085, 0.4792], ["C", "2i", 0.2725, 0.7423, 0.4183], ["C", "2i", 0.2936, 0.8449, 0.5133], ["O", "2i", 0.2817, 0.3261, 0.3866], ["Cl", "2i", 0.1752, 0.0712, 0.8451], ["Cl", "2i", 0.4818, 0.8023, 0.9702]], "relaxed_in": "r²SCAN+rVV10", "starting_structure": "a measured one from the Crystallography Open Database"}, "ground_state": {"method": "r²SCAN+rVV10", "program": "our DFT code", "energy_above_hull_meV_per_atom": 278, "magnetic_order": "ferromagnetic", "kind_of_order_is_decided_in_this_method": false}, "notes_on_the_results": {"notes": ["What a shell has below the lowest energy that is counted, as in the 2s bands of N, O and F, is left out, so its count can be short. That limit may run through a band here, so the marks and centres of N 2p, H 1s and C 2p may depend on it.", "The remaining notes are on the crystal's structure and ground state.", "Its volume ends 5% smaller than in the measured structure from which it began. The calculation leaves out thermal and zero-point expansion.", "The magnetic order is undecided, since the lowest states are too close to rank with confidence.", "The gap depends on the order: in r²SCAN+rVV10 and on the same k-points, another state, with opposed spins and no net moment, has a gap that is 0.08 eV wider."]}, "run_times": {"this_property": ["Our DFT code, r²SCAN+rVV10 single point with density of states (50 atoms, 36 k-points, 378-point k-mesh for the density of states, spin-polarised): 6.6 min on 16 vCPUs (AMD EPYC)."]}}